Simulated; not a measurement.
{"formula": "MnCu6Zn2", "space_group": "C2/m", "property": "magnetic moments under pressure", "method": {"name": "r²SCAN, from cells of slightly less and more volume with the shape and atoms relaxed, at 0 K", "program": "dft", "known_error": "In our tests of r²SCAN on three strongly magnetic metals, the net moment's fall with pressure was within 12% of the measured one in two of them, but three times too small in YFe₂, and in 29 crystals whose d ln m/d ln V was 1 or more, another meta-GGA found no magnetic order in half, and typically differed by a factor of two in the rest."}, "notes": ["The remaining notes are on the crystal's structure and ground state.", "r²SCAN can give a metal moments that are too large, or that the real one lacks, and can choose the wrong order."], "structure": {"cell": {"a": 8.157, "b": 3.633, "c": 7.812, "beta": 107.85}, "sites": [["Mn", "2a", 0, 0, 0], ["Cu", "4i", 0.0052, 0, 0.3385], ["Cu", "4i", 0.3364, 0, 0.4447], ["Cu", "4i", 0.3362, 0, 0.1138], ["Zn", "4i", 0.3246, 0, 0.7686]], "relaxed_in": "r²SCAN", "starting_structure": "a calculated one from the Alexandria database"}, "values": {"log_moment_slope_with_log_volume": 0.39, "hydrostatic_bulk_modulus_GPa": 138}, "ground_state": {"method": "r²SCAN", "program": "dft", "energy_above_hull_meV_per_atom": 24, "magnetic_order": "antiferromagnetic"}, "notes_on_the_results": {"notes": ["With 2% less and more volume (steps of 0.02 in ln V), and the shape and atoms relaxed, in the same magnetic order, the pressure changes by +2.89 and −2.62 GPa, which is a bulk modulus of 138 GPa. Each 1% of volume changes a by 0.33%, b by 0.34% and c by 0.33%, and the angles too.", "The integral of the spin density's size, which is 0.51 μB per atom, changes by −0.80% when squeezed and by +0.77% when stretched, so d ln m/d ln V is 0.39."]}, "run_times": {"this_property": ["r²SCAN relaxation in a fixed cell, 9 runs (18 atoms, 480 k-points, spin-polarised): from 55 s (1 step) to 2.2 min (3 steps) on 16 vCPUs (Intel Xeon), summing to 13 min."]}}